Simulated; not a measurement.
{"formula": "Y2Pt3", "space_group": "C2/m", "property": "optical response and colour of a metal", "method": {"name": "r²SCAN", "program": "dft", "known_error": "In our tests on 21 metals, its reflectance near 633 nm missed the measured one by 4 percentage points in the median, but by 19 to 28 in copper, TiN and AuAl₂, and in an earlier test by 38 in VN."}, "notes": ["The spectrum is that of independent particles, without local fields or spin–orbit coupling. The free electrons' damping isn't calculated, but taken as 0.1 eV. The transitions between bands are smeared by 0.1 eV, and their lifetimes, which would smooth peaks and dips, are left out.", "A reflectance is a flat surface's at normal incidence, and the colour is that of its mirror reflection in daylight. They and ε are means over polarisations. The film is free-standing and has that mean ε, and the sunlight is AM1.5G. The sphere is far smaller than the wavelength, and a value for a range is a mean over photon energy.", "The lowest plasmon is taken as the first energy at which ε₁ rises through zero with an ε₂ under 2, or under 5 if that zero is sharp. The strongest peak of energy loss can lie far higher. Over 8 eV ε₁ often grazes zero, so the plasmon can be many eV wide, and another zero could have counted. Its energy hasn't been tested against measurement."], "caution": "The crystal's structure or ground state is in some doubt; see the notes after the results.", "values": {"unscreened_plasma_energy_of_free_electrons_eV": 3.7, "least_unscreened_plasma_energy_over_polarisations_eV": 3.25, "polarisation_of_plasmon_and_onset": "in the direction in which the crystal conducts best", "lowest_plasmon_eV": 12.43, "interband_onset_eV": null, "reflectance_percent": {"450 nm": 49, "550 nm": 51, "633 nm": 50, "650 nm": 50}, "permittivity_at_633_nm": {"ε1": 1.6, "ε2": 18}, "interband_ε2": {"0.5 eV": 66, "0.75 eV": 49, "1 eV": 30, "1.25 eV": 23, "1.5 eV": 20, "2 eV": 18, "3 eV": 15, "5 eV": 7.2}, "colour_CIELAB": {"L*": 76, "a*": -1, "b*": 1, "C*": 2}, "sunlight_absorbed_by_an_opaque_piece_percent": 44, "daylight_through_a_10_nm_film_percent": 26, "width_of_hyperbolic_range_eV": 0.0, "absorption_of_a_small_sphere_in_water_um2_per_um3": {"400 to 700 nm": 14, "700 to 1350 nm": 6.6}, "mean_interband_ε2_from_800_to_2500_nm": 36}, "structure": {"cell": {"a": 16.795, "b": 4.385, "c": 5.604, "beta": 98.72}, "sites": [["Y", "4i", 0.1699, 0, 0.3259], ["Y", "4i", 0.3898, 0, 0.2024], ["Pt", "2a", 0, 0, 0], ["Pt", "2c", 0, 0, 0.5], ["Pt", "4i", 0.2322, 0, 0.8401], ["Pt", "4i", 0.4411, 0, 0.7254]], "relaxed_in": "r²SCAN", "starting_structure": "a guess, made by putting other elements into another crystal's structure, and relaxing or resizing it with learned potentials"}, "ground_state": {"method": "r²SCAN", "program": "dft", "energy_above_hull_meV_per_atom": 4, "magnetic_order": "none"}, "notes_on_the_results": {"notes": ["The free electrons' plasma energy is 3.70 eV (4.0 along b, 3.8 at 40° from a and 3.2 at 49° from c). The plasmon is given for light polarised in the direction in which the crystal conducts best. That polarisation's ε₁ first rises through zero at 1.96 eV, but with an ε₂ of 21 that is too damped to count as a plasmon. The lowest zero that is sharp, or has little loss, is the plasmon at 12.43 eV.", "For light polarised in the direction in which the crystal conducts best, the ε₂ of the transitions between bands is already over 1 at 0.3 eV, the lowest energy that is looked at, so no onset is given. A clear window, in which it stays under 1 just above the plasmon, is looked for only where the plasmon lies under 5 eV.", "At 633 nm, by axis, ε is −0.79 + 23i at 4° from c, 0.02 + 21i along b and 5.4 + 11i nearly perpendicular to the bc plane. Depending on the polarisation, the reflectance runs from 38 to 56%, a contrast of 19 points by the unrounded values.", "The absorption of a small sphere of it in water has no strong, clear peak between 0.5 and 5 eV, but rises to 69 μm² per μm³ by 5 eV. The sphere's plasmon needs ε₁ near −3.5 and a small ε₂.", "From 1.19 eV to 4.53 eV, ε₁ is negative for one polarisation and positive for another, and that is the widest of several such stretches. But to count as hyperbolic it has to be larger in size than ε₂ in both, and no such range is 0.05 eV wide. Within that stretch it comes nearest at 2.40 eV, where ε is −5.6 + 18i along b and 6.8 + 13i nearly perpendicular to the bc plane.", "The remaining notes are on the crystal's structure and ground state.", "Learned potentials relaxed some other structures of this formula and put them higher, and DFT didn't calculate them, so one may still be lower."]}, "run_times": {"this_property": ["r²SCAN single point with independent-particle optics (10 atoms, 288 k-points, 187 bands, k·p interpolation between the k-points): 3.8 min on 4 vCPUs (AMD EPYC)."]}}